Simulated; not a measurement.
{"formula": "HfRh3", "space_group": "Pm-3m", "property": "relaxed structure and ground state", "method": {"name": "OFR2", "program": "VASP 6.6.1", "in_general": "The crystal is relaxed with density functional theory in VASP, a plane-wave PAW code, using OFR2, a meta-GGA functional that takes the density's Laplacian in place of the orbitals' kinetic energy, with spin. DFT starts from a learned potential's guess (PET-MAD or PET-OMat) where that lies near the starting structure, and from the starting structure too where the guess goes far. A few collinear magnetic orders are tried wherever a moment survives, and the relaxation keeps the starting symmetry unless such an order lowers it. All this is at 0 K, for perfectly ordered crystals, without zero-point energy, spin–orbit coupling, a Hubbard U or long-range dispersion forces. VASP gives the energies, forces and stresses, and our own optimiser moves the atoms and the cell, with the stress corrected for the finite cutoff. In our tests 14 of 17 magnets with up to four atoms gave a result, for 4 to 38 core-hours each, and most larger ones hadn't after three hours on 16 CPUs. Its stress missed its energy's slope by enough to move the volumes of elemental H, Mn and Fe by 4 to 5%, and its forces on Zr were noisy by up to 0.08 eV/Å. Two elements that it doesn't take here converged in it to energies that seem too low by over 0.1 eV per atom, and a compound could do the same.", "caveats": ["In our tests this functional took one or more elements, which it isn't run on, to energies that seem too low by over 0.1 eV per atom. A compound could do the same."]}, "structure": {"cell": {"a": 3.898}, "sites": [["Hf", "1a", 0, 0, 0], ["Rh", "3c", 0, 0.5, 0.5]], "relaxed_in": "OFR2", "starting_structure": "a measured one from the Crystallography Open Database", "before_relaxation": {"space_group": "Pm-3m", "cell": {"a": 3.911}, "sites": [["Hf", "1a", 0, 0, 0], ["Rh", "3c", 0, 0.5, 0.5]]}}, "values": {"volume_Å3_per_atom": 14.81, "density_g_per_cm3": 13.66, "formation_energy_eV_per_atom": -0.742, "band_gap_eV": 0.0, "magnetic_order": "none"}, "measured": ["Measured at an unlisted temperature: a = 3.911 Å (Transactions of the American Institute of Mining, Metallurgical and Petroleum Engineers 215, 976, 1959; COD 1537856). The relaxed volume is 1.0% smaller."], "notes_on_the_results": {"notes": ["Relaxed HfRh₃: space group Pm-3m, 4 atoms in the primitive cell, 14.81 Å³ per atom, 13.66 g/cm³", "Neighbours: Hf has 12 Rh at 2.76 Å [cuboctahedron]. Rh has 4 Hf at 2.76 Å and 8 Rh at 2.76 Å [cuboctahedron]. The shortest Hf–Hf distance is 3.90 Å.", "Formation energy: −0.742 eV per atom, from hcp Hf (space group P6_3/mmc) and fcc Rh (space group Fm-3m).", "Magnetism: no moments. No lower state came from starting with parallel spins.", "Band gap (OFR2): none, so it is a metal. The density of states at the Fermi level, averaged over about 0.1 eV, is 0.83 per eV per atom."]}, "run_times": {"this_calculation": ["VASP, OFR2 single point, 3 runs (4 atoms, light settings): from 66 s (500 k-points) to 1.8 min (500 k-points, spin-polarised) on 4 vCPUs (AMD EPYC), summing to 4.1 min.", "The learned potential PET-OMat, finite-difference Hessian to precondition DFT's relaxation, 2 runs (4 atoms): 7 to 8 s each on 4 vCPUs (AMD EPYC).", "VASP, OFR2 relaxation (4 atoms, 500 k-points, 3 steps): 3.1 min on 4 vCPUs (AMD EPYC).", "VASP, OFR2 relaxation (4 atoms, 2,048 k-points, 3 steps): 2.2 min on 16 vCPUs (Intel Xeon).", "VASP, OFR2 single point with band energies (4 atoms, 686 k-points, bands at 85 k-points): 2.2 min on 4 vCPUs (AMD EPYC).", "Together these used 74 vCPU-minutes."]}}